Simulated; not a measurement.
{"formula": "Tl2AcMnO6", "space_group": "P1", "property": "band gap", "method": {"name": "HSE06, without phonons or spin–orbit coupling, but for the values that name the coupling", "program": "dft", "known_error": "In our tests on 44 magnetic insulators of 3d metals, HSE06 missed the measured gap, mostly an edge of absorption, by 0.7 eV on average, and was usually too wide."}, "notes": ["Whether the gap is direct is judged in the zone of the magnetic cell, which is twice as large as the crystal's primitive cell and folds its bands.", "HSE06 can hold up moments and open a false gap in a compound that is really a metal, as many with one d electron or a mixed valence are.", "That is with the moments along c, and is only an estimate, since a magnet's band edges may be other states in the two methods.", "The remaining notes are on the crystal's structure and ground state.", "r²SCAN can choose the wrong magnetic order, or give one to a crystal that really has none."], "values": {"band_gap_eV": 1.59, "gap_type": "indirect", "least_direct_gap_eV": 1.65, "band_gap_with_spin_orbit_eV": 1.59}, "structure": {"cell": {"a": 5.644, "b": 5.708, "c": 5.809, "alpha": 116.95, "beta": 90.18, "gamma": 113.1}, "sites": [["Tl", "1a", 0, 0, 0], ["Tl", "1a", 0.4653, 0.0097, 0.5452], ["Mn", "1a", 0.3157, 0.6038, 0.9013], ["Ac", "1a", 0.7587, 0.5253, 0.3203], ["O", "1a", 0.1307, 0.7768, 0.1577], ["O", "1a", 0.185, 0.7259, 0.6821], ["O", "1a", 0.3368, 0.4184, 0.0975], ["O", "1a", 0.5194, 0.4525, 0.6714], ["O", "1a", 0.6596, 0.0025, 0.1798], ["O", "1a", 0.8373, 0.03, 0.6759]], "relaxed_in": "r²SCAN", "starting_structure": "a calculated one from the Alexandria database"}, "ground_state": {"method": "r²SCAN", "program": "dft", "energy_above_hull_meV_per_atom": 195, "band_gap_eV": 0.33, "band_gap_with_spin_orbit_eV": 0.34, "magnetic_order": "antiferromagnetic"}, "notes_on_the_results": {"notes": ["Spin–orbit coupling doesn't change the gap in r²SCAN on this structure, and so is taken not to change HSE06's.", "The coupling changes the ground state's gap by at most a third, and on average narrows its direct gaps by under a third of the least one, so the bands are taken not to be inverted by it."]}, "run_times": {"this_property": ["HSE06 single point with band energies (20 atoms, 24 k-points, bands at 4 k-points, spin-polarised): 2.0 min on 32 vCPUs (Intel Xeon)."]}}